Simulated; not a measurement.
{"formula": "Pd2NiGa", "space_group": "Fm-3m", "property": "plasma frequency and Fermi velocity", "method": {"name": "r²SCAN", "program": "The DFT code and BoltzTraP2 26.3.1", "known_error": "In our tests on 28 metals, its plasma frequencies missed the measured ones by 13% in the median and were mostly too high, most of all in the magnets Fe and FeSn, at 1.7 and 2.6 times the measured."}, "notes": ["BoltzTraP2 interpolated the bands from 512 irreducible k-points. The sums over the Fermi surface are at 300 K, without spin–orbit coupling, averaged over magnetic domains. The plasma frequency is Drude's, unscreened. All electrons are taken to have one mean free path λ, which isn't calculated. Correlations that make electrons heavier are left out.", "These are the figures of the magnetic order that is given, and can change much with that order."], "caution": "The crystal's structure or ground state is in some doubt; see the notes after the results.", "structure": {"cell": {"a": 5.993}, "sites": [["Pd", "8c", 0.25, 0.25, 0.25], ["Ni", "4a", 0, 0, 0], ["Ga", "4b", 0.5, 0.5, 0.5]], "relaxed_in": "r²SCAN", "starting_structure": "a calculated one from the Alexandria database"}, "values": {"plasma_frequency_eV": 4.42, "rms_fermi_velocity_1e5_m_per_s": 4.06, "resistivity_times_mean_free_path_1e-16_ohm_m2": 10.8}, "ground_state": {"method": "r²SCAN", "program": "dft", "energy_above_hull_meV_per_atom": 105, "magnetic_order": "antiferromagnetic", "kind_of_order_is_decided_in_this_method": false}, "notes_on_the_results": {"notes": ["On their own k-mesh, these sums have 0.61 states per eV and atom at the Fermi level.", "The remaining notes are on the crystal's structure and ground state.", "The magnetic order is undecided, since the lowest states are too close to rank with confidence. DFT often gives a metal weak moments that the real one lacks, so this one's may not be real."]}, "run_times": {"this_property": ["r²SCAN single point with band energies, 5 runs (8 atoms, 2,048 k-points, spin-polarised): from 15 s (bands at 320 k-points) to 48 s (bands at 213 k-points) on 16 vCPUs, summing to 2.5 min.", "BoltzTraP2, band interpolation and Boltzmann transport, 3 runs (8 atoms, 12 bands): from 13 s (98 irreducible k-points) to 25 s (512 irreducible k-points) on 4 vCPUs (AMD EPYC), summing to 53 s.", "Together these used 44 vCPU-minutes."]}}